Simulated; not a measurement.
{"formula": "V2MoRu", "space_group": "P4/mmm", "property": "plasma frequency and Fermi velocity", "method": {"name": "r²SCAN", "program": "The DFT code and BoltzTraP2 26.3.1", "known_error": "In our tests on 28 metals, its plasma frequencies missed the measured ones by 13% in the median and were mostly too high, most of all in the magnets Fe and FeSn, at 1.7 and 2.6 times the measured."}, "notes": ["BoltzTraP2 interpolated the bands from 336 irreducible k-points. The sums over the Fermi surface are at 300 K, without spin–orbit coupling. The plasma frequency is Drude's, unscreened. All electrons are taken to have one mean free path λ, which isn't calculated. Correlations that make electrons heavier are left out."], "structure": {"cell": {"a": 4.275, "c": 3.013}, "sites": [["V", "2e", 0, 0.5, 0.5], ["Mo", "1a", 0, 0, 0], ["Ru", "1c", 0.5, 0.5, 0]], "relaxed_in": "r²SCAN", "starting_structure": "a calculated one from the Open Quantum Materials Database"}, "values": {"plasma_frequency_eV": 5.06, "rms_fermi_velocity_1e5_m_per_s": 6.17, "resistivity_times_mean_free_path_1e-16_ohm_m2": 13.0, "lowest_plasma_frequency_eV": 4.94, "highest_plasma_frequency_eV": 5.12, "resistivity_times_mean_free_path_along_best_axis_1e-16_ohm_m2": 12.6, "resistivity_times_mean_free_path_along_worst_axis_1e-16_ohm_m2": 13.7}, "ground_state": {"method": "r²SCAN", "program": "dft", "energy_above_hull_meV_per_atom": 0, "magnetic_order": "none"}, "notes_on_the_results": {"notes": ["The plasma frequency is 5.12 eV in the ab plane and 4.94 along c, with a root mean square of 5.06. On their own k-mesh, these sums have 0.35 states per eV and atom at the Fermi level.", "The resistivity times λ is 12.6 × 10⁻¹⁶ Ω m² in the ab plane and 13.7 along c, with a harmonic mean of 13.0."]}, "run_times": {"this_property": ["r²SCAN single point with band energies, 3 runs (4 atoms, 784 k-points): from 8 s (bands at 135 k-points) to 10 s (bands at 320 k-points) on 4 vCPUs (AMD EPYC), summing to 28 s.", "BoltzTraP2, band interpolation and Boltzmann transport, 2 runs (4 atoms): 16 s (8 bands, 135 irreducible k-points) and 16 s (9 bands, 336 irreducible k-points) on 4 vCPUs (AMD EPYC).", "Together these used 4.0 vCPU-minutes."]}}